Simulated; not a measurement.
{"material": "amorphous SiO₂/largely crystalline HfO₂ with an oxide layer of 75% Dy and 25% Ba", "family": "dipole layers between amorphous silica and largely crystalline hafnia", "design": {"dopant": "Dy", "codopant": "Ba", "share": 25}, "added_cations_1e14_per_cm2": {"Ba": 1.81, "Dy": 5.44}, "method": "Learned potentials made this structure. NEP89 quenched the two films, and PET-MAD relaxed them, and then, with every mass set to 25 u, melted the middle of the stack at 5000 K, held it at 3200 K for 4.5 ps, cooled it to 1400 K in 9 ps and then to 100 K, and relaxed it. r²SCAN in our DFT code at 500 eV (PAW, Γ point, dipole correction) then relaxed it for up to 12 steps, towards 0.12 eV/Å. Atoms tagged 0 stayed where the potentials put them, and those tagged 2 moved as one body. The undoped stacks' and crystalline oxides' values were calculated beforehand in our DFT code, with the same PAW files. A threshold shift is the vacuum step of a blank, which is the same stack with a layer of HfO₂, less this stack's. The learned potential is poor for open 4f shells, so it melted Y in place of Dy, and only the DFT relaxation tells the two apart. There Dy is trivalent, with its 4f electrons held in the core, so their levels are left out of the gap.", "check_against_measurements": "This method missed its check: for six elements, differences between mean shifts were 0.32 V off, where 0.25 was allowed and predicting no change gives 0.44. That supports a large change's direction, and not its size. The other quantities are unchecked. No measured shift was compared for Ba. Measured with Dy alone, in other stacks: about −0.25 V from a 1 nm cap, of which an unknown share reached the interface (Van Elshocht et al., Journal of Vacuum Science and Technology B 27, 209, 2009).", "limits": "There is no silicon channel, gate metal or fixed charge, and the layer was put at the interface by hand. The potentials have no explicit long-range electrostatics. PET-MAD's energies favour large dipoles more than r²SCAN's do, so it probably exaggerates differences between layers. The slab's free faces can set its gap. The melt's height is fixed by an assumed volume for each oxide, which the added thickness mostly repeats.", "note": "This is one small glass. Its step scatters from glass to glass by 0.6 to 1.2 V, depending on the layer, so only the mean of many is a prediction. A state's shares are as our DFT code divides it among the atoms, and another division would give other shares.", "caution": "Some of these results are doubtful; see the notes after them.", "zero_of_the_shifts": "The blank only adds HfO₂ to HfO₂, which should shift nothing, yet its vacuum step lies 0.26 ± 0.05 V from that of the stack with no layer, for an unknown cause. So the zero of these shifts is unsure by about that much, and those from the blank were mostly more negative than the measured ones.", "threshold_shift_of_all_cells_V": {"mean": -0.667, "standard_error": 0.075, "cells": 128, "mean_from_the_stack_with_no_layer": -0.402}, "r2SCAN": {"vacuum_step_hafnia_less_silica_eV": -1.468, "slab_gap_eV": 3.324, "highest_filled_state_shares": {"O": 0.94, "Si": 0.0, "Hf": 0.03, "Dy": 0.03, "Ba": 0.0}, "lowest_empty_state_shares": {"O": 0.42, "Si": 0.0, "Hf": 0.57, "Dy": 0.0, "Ba": 0.0}, "threshold_shift_V": -0.158, "largest_force_left_eV_per_angstrom": 0.869, "dopants": {"Ba": {"effective_coordination_number": 6.21, "oxygen_bond_angstrom": 2.735, "share_of_its_oxygens_on_Si": 0.54, "share_of_its_oxygens_on_Hf": 0.69}, "Dy": {"effective_coordination_number": 4.85, "oxygen_bond_angstrom": 2.246, "share_of_its_oxygens_on_Si": 0.64, "share_of_its_oxygens_on_Hf": 0.43}}, "Si_O_Si_bridges": 39, "oxygens_on_one_Si": 18, "O_O_bonds": 0}, "structure_from_the_learned_potentials": {"cell_angstrom": [10.5, 10.5, 30.0], "elements": "O Si O O O O O O O O O O O Si Si Si O O Si Si O O O O Si Si O Si Si O Si O Si O O O O Si O Si Si O O O Si O O O O O Si O O O O O O O Si O Si O Si O O Si Si Si Si O O O O Hf O O O Hf O O O Hf O O Hf O O Hf Hf O O Hf O O O O Hf O O O O Hf Hf O Hf O Hf Hf O Hf O O O Hf O O Hf O O Hf O O O Hf Hf O Hf O O O O Hf Hf O O Hf O O O O O Hf O O Dy O O O O Dy O Dy O Ba O Dy O O O O Ba Dy Dy", "tags": "1001100011101111001100100000111001101100011111010110100111100001110011001211212221112211222111111221212222212112122211212211211122122112211122211111111111111111111", "positions_angstrom": [[9.856, 8.077, 12.928], [8.002, 7.991, 6.369], [7.133, 3.147, 7.74], [8.084, 6.445, 9.74], [1.076, 9.205, 11.177], [8.863, 3.274, 5.832], [6.727, 7.056, 5.983], [1.797, 2.548, 8.819], [4.075, 9.484, 13.379], [5.085, 5.729, 13.551], [1.46, 6.558, 10.949], [3.029, 1.208, 6.905], [0.057, 1.881, 13.443], [4.558, 0.412, 12.729], [7.956, 4.682, 14.407], [9.564, 1.305, 16.973], [7.755, 9.486, 5.708], [6.931, 1.698, 5.484], [6.262, 6.206, 12.535], [2.144, 7.983, 11.352], [6.109, 5.636, 8.115], [7.339, 0.576, 7.844], [8.394, 2.56, 12.105], [2.779, 5.827, 8.721], [5.842, 5.8, 6.528], [6.678, 1.872, 8.611], [9.803, 2.257, 8.288], [6.895, 0.259, 6.285], [4.574, 9.351, 9.988], [2.094, 2.182, 15.616], [2.942, 8.683, 14.197], [10.271, 7.116, 8.5], [10.006, 3.238, 6.97], [9.608, 4.611, 14.326], [5.836, 6.022, 10.945], [5.298, 10.439, 6.287], [7.292, 4.102, 10.088], [7.075, 2.944, 11.213], [10.113, 4.796, 7.416], [2.876, 5.554, 7.121], [8.895, 7.682, 9.159], [7.046, 1.645, 10.17], [7.195, 3.329, 14.92], [4.597, 0.086, 11.105], [10.059, 9.09, 11.719], [9.296, 0.018, 12.096], [8.03, 8.326, 7.954], [3.026, 4.427, 10.976], [1.516, 6.285, 6.536], [6.16, 0.395, 13.206], [9.716, 1.641, 12.123], [4.183, 9.732, 8.453], [3.808, 1.7, 13.229], [0.881, 2.665, 6.32], [4.234, 6.1, 6.398], [9.093, 8.711, 10.417], [9.758, 4.851, 18.913], [3.464, 8.283, 10.532], [2.009, 5.223, 10.076], [3.01, 3.944, 6.928], [10.464, 6.344, 7.077], [6.355, 4.455, 5.713], [4.367, 0.51, 7.491], [0.569, 4.38, 9.917], [0.073, 1.884, 10.777], [6.738, 5.563, 9.656], [2.219, 2.569, 7.239], [7.271, 3.165, 6.128], [0.365, 2.796, 9.499], [6.053, 8.776, 10.045], [9.401, 7.14, 6.07], [5.075, 1.674, 8.393], [8.725, 7.628, 18.613], [9.142, 10.108, 24.089], [5.401, 7.338, 18.814], [10.021, 2.835, 16.483], [5.642, 8.644, 22.695], [6.96, 8.626, 18.689], [2.142, 0.867, 22.509], [2.143, 3.393, 22.697], [7.393, 0.901, 24.464], [8.968, 1.107, 20.4], [0.88, 6.836, 15.518], [7.696, 10.346, 19.635], [7.391, 7.526, 22.985], [3.891, 6.152, 24.456], [8.121, 0.877, 16.419], [5.672, 6.106, 20.402], [2.143, 10.11, 24.09], [3.894, 8.96, 24.516], [9.14, 0.862, 22.506], [5.738, 1.203, 20.072], [7.297, 5.131, 19.891], [0.416, 6.863, 20.788], [4.292, 5.429, 16.759], [3.566, 7.58, 15.218], [0.723, 3.182, 14.757], [3.893, 0.902, 24.46], [2.143, 8.642, 22.698], [7.428, 2.201, 20.844], [5.643, 6.118, 22.504], [2.227, 5.905, 20.407], [3.892, 2.277, 22.99], [9.142, 3.388, 22.7], [5.642, 4.861, 24.085], [7.389, 3.712, 24.515], [3.891, 7.528, 22.987], [2.468, 6.436, 16.666], [7.391, 8.96, 24.512], [2.534, 0.433, 16.444], [5.588, 2.435, 18.577], [0.394, 3.709, 24.515], [4.446, 0.92, 16.2], [5.643, 10.111, 24.089], [9.144, 8.639, 22.697], [0.39, 6.15, 24.465], [0.549, 3.515, 18.336], [2.383, 6.872, 18.642], [9.146, 6.111, 22.504], [2.174, 1.194, 20.303], [2.137, 6.116, 22.506], [3.893, 3.711, 24.515], [2.29, 9.816, 20.057], [9.003, 6.359, 20.124], [0.392, 7.522, 22.99], [0.348, 1.87, 20.834], [3.591, 8.63, 19.139], [2.967, 9.107, 17.381], [0.393, 8.959, 24.517], [7.392, 6.153, 24.456], [1.96, 9.722, 14.893], [2.142, 4.86, 24.088], [7.391, 2.274, 22.99], [7.566, 5.813, 15.541], [4.181, 4.9, 19.915], [0.393, 2.274, 22.989], [5.642, 3.394, 22.695], [1.818, 4.048, 19.78], [3.78, 7.321, 20.894], [1.712, 4.548, 17.084], [5.645, 0.868, 22.508], [9.142, 4.859, 24.089], [0.39, 0.899, 24.461], [5.182, 9.923, 19.349], [3.901, 3.876, 12.804], [6.642, 7.741, 12.912], [1.86, 4.5, 13.794], [6.778, 8.535, 16.737], [5.786, 3.158, 12.062], [6.282, 1.338, 15.224], [7.568, 5.261, 12.908], [3.75, 3.647, 18.19], [3.965, 1.934, 20.806], [9.435, 8.523, 15.958], [7.325, 7.522, 20.84], [5.644, 6.872, 15.606], [9.49, 1.853, 18.578], [2.261, 7.751, 12.981], [2.184, 1.824, 18.362], [0.215, 0.213, 16.822], [7.572, 3.98, 17.638], [0.508, 6.195, 13.503], [7.061, 9.474, 11.728]]}, "structure_after_r2SCAN": {"cell_angstrom": [10.5, 10.5, 30.0], "elements": "O Si O O O O O O O O O O O Si Si Si O O Si Si O O O O Si Si O Si Si O Si O Si O O O O Si O Si Si O O O Si O O O O O Si O O O O O O O Si O Si O Si O O Si Si Si Si O O O O Hf O O O Hf O O O Hf O O Hf O O Hf Hf O O Hf O O O O Hf O O O O Hf Hf O Hf O Hf Hf O Hf O O O Hf O O Hf O O Hf O O O Hf Hf O Hf O O O O Hf Hf O O Hf O O O O O Hf O O Dy O O O O Dy O Dy O Ba O Dy O O O O Ba Dy Dy", "tags": "1001100011101111001100100000111001101100011111010110100111100001110011001211212221112211222111111221212222212112122211212211211122122112211122211111111111111111111", "positions_angstrom": [[9.82, 8.143, 12.793], [8.002, 7.991, 6.369], [7.133, 3.147, 7.74], [8.099, 6.449, 9.765], [1.064, 9.279, 11.071], [8.863, 3.274, 5.832], [6.727, 7.056, 5.983], [1.797, 2.548, 8.819], [4.104, 9.482, 13.295], [5.085, 5.836, 13.458], [1.354, 6.63, 10.82], [3.029, 1.208, 6.905], [0.073, 2.019, 13.404], [4.541, 0.41, 12.625], [7.896, 4.764, 14.247], [9.454, 1.274, 16.601], [7.755, 9.486, 5.708], [6.931, 1.698, 5.484], [6.236, 6.332, 12.42], [2.098, 8.026, 11.223], [6.109, 5.636, 8.115], [7.339, 0.576, 7.844], [8.402, 2.623, 12.059], [2.779, 5.827, 8.721], [5.842, 5.8, 6.528], [6.678, 1.872, 8.611], [9.803, 2.257, 8.288], [6.895, 0.259, 6.285], [4.601, 9.267, 9.931], [2.138, 2.366, 15.386], [2.898, 8.697, 14.03], [10.271, 7.116, 8.5], [10.006, 3.238, 6.97], [9.552, 4.699, 14.135], [5.773, 6.055, 10.864], [5.298, 10.439, 6.287], [7.276, 4.118, 10.061], [7.062, 2.986, 11.201], [10.113, 4.796, 7.416], [2.876, 5.554, 7.121], [8.895, 7.682, 9.159], [7.022, 1.654, 10.182], [7.13, 3.399, 14.72], [4.681, 0.012, 11.024], [10.044, 9.185, 11.622], [9.299, 0.099, 12.053], [8.03, 8.326, 7.954], [2.929, 4.525, 11.06], [1.516, 6.285, 6.536], [6.134, 0.452, 13.103], [9.727, 1.713, 12.104], [4.183, 9.732, 8.453], [3.78, 1.714, 13.071], [0.881, 2.665, 6.32], [4.234, 6.1, 6.398], [9.079, 8.804, 10.332], [9.576, 4.722, 18.674], [3.441, 8.245, 10.431], [1.965, 5.262, 10.058], [3.01, 3.944, 6.928], [10.464, 6.344, 7.077], [6.355, 4.455, 5.713], [4.367, 0.51, 7.491], [0.548, 4.391, 9.899], [0.105, 1.902, 10.767], [6.736, 5.587, 9.639], [2.219, 2.569, 7.239], [7.271, 3.165, 6.128], [0.365, 2.806, 9.486], [6.074, 8.7, 9.942], [9.401, 7.14, 6.07], [5.075, 1.674, 8.393], [8.588, 7.532, 18.229], [8.986, 10.02, 23.637], [5.282, 7.184, 18.244], [9.855, 2.821, 16.202], [5.485, 8.556, 22.243], [6.836, 8.546, 18.366], [1.986, 0.779, 22.057], [1.986, 3.305, 22.245], [7.236, 0.814, 24.012], [8.822, 1.007, 19.99], [0.742, 6.942, 15.178], [7.578, 10.262, 19.232], [7.235, 7.438, 22.533], [3.734, 6.064, 24.004], [8.035, 0.798, 16.048], [5.459, 5.967, 19.929], [1.986, 10.022, 23.638], [3.737, 8.872, 24.064], [8.984, 0.774, 22.054], [5.603, 1.072, 19.693], [7.143, 5.051, 19.571], [0.278, 6.837, 20.35], [4.137, 5.157, 16.278], [3.478, 7.596, 15.066], [0.666, 3.373, 14.726], [3.736, 0.814, 24.008], [1.986, 8.555, 22.246], [7.289, 2.101, 20.421], [5.486, 6.031, 22.052], [2.076, 5.882, 19.886], [3.735, 2.189, 22.538], [8.985, 3.3, 22.248], [5.486, 4.773, 23.634], [7.232, 3.624, 24.063], [3.734, 7.44, 22.535], [2.288, 6.167, 16.091], [7.234, 8.872, 24.06], [2.38, 0.532, 16.119], [5.54, 2.323, 18.232], [0.237, 3.621, 24.063], [4.303, 1.296, 16.087], [5.486, 10.023, 23.637], [8.987, 8.551, 22.245], [0.233, 6.062, 24.013], [0.381, 3.389, 18.139], [2.294, 6.826, 18.09], [8.989, 6.024, 22.052], [2.042, 1.02, 19.908], [1.98, 6.028, 22.054], [3.736, 3.623, 24.063], [2.112, 9.651, 19.608], [8.848, 6.288, 19.745], [0.235, 7.434, 22.538], [0.22, 1.804, 20.368], [3.468, 8.549, 18.653], [3.102, 9.386, 17.019], [0.236, 8.871, 24.065], [7.235, 6.065, 24.004], [1.905, 9.804, 14.582], [1.985, 4.772, 23.636], [7.234, 2.187, 22.538], [7.499, 5.867, 15.391], [4.047, 4.787, 19.282], [0.236, 2.186, 22.537], [5.485, 3.306, 22.243], [1.662, 4.007, 19.473], [3.659, 7.209, 20.429], [1.366, 4.458, 16.746], [5.488, 0.78, 22.056], [8.986, 4.771, 23.637], [0.233, 0.812, 24.009], [5.085, 9.743, 19.06], [3.899, 3.934, 12.831], [6.634, 7.872, 12.679], [1.87, 4.79, 13.902], [6.659, 8.598, 16.43], [5.772, 3.217, 12.047], [6.184, 1.426, 15.062], [7.553, 5.392, 12.763], [3.672, 3.367, 17.555], [3.812, 1.801, 20.366], [9.235, 8.5, 15.637], [7.122, 7.46, 20.398], [5.526, 6.839, 15.562], [9.331, 1.759, 18.203], [2.239, 7.758, 12.824], [1.989, 1.755, 18.003], [0.161, 0.254, 16.424], [7.426, 3.904, 17.379], [0.391, 6.262, 13.215], [7.041, 9.638, 11.546]]}, "notes_on_the_results": {"known_limit": "Where our DFT code holds a lanthanide's 4f shell in the core, it uses pslibrary's PAW files with an added f projector. That projector was set by agreement with VASP, so a repeat in VASP isn't wholly independent. "}, "run_times": ["melt and quench of 2 cells with the learned potential PET-MAD, 64 runs (163 atoms): 2,041 to 4,757 s each on 4 vCPUs (AMD EPYC, Intel Xeon).", "r²SCAN relaxation in our DFT code, 128 runs (163 atoms): 119 to 1,450 s each on 16 vCPUs (AMD EPYC, Intel Xeon).", "HSE06 single point in our DFT code, 4 runs (163 atoms): 458 to 1,595 s each on 16 vCPUs (AMD EPYC, Intel Xeon)."]}